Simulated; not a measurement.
{"formula": "Na16Ba6N", "space_group": "Im-3m", "property": "phonon-limited electrical resistivity", "method": {"name": "An attempt at harmonic phonons and their coupling to each spin's electrons by linear response in PBEsol, without spin–orbit coupling", "program": "dft", "known_error": "It leaves out magnons and disorder of the spins, and in our tests it gave 0.24 to 0.79 times the measured resistivities of seven magnets that are ordered at 300 K, and Fe's current a polarisation of 21%, against 77% measured in a film (arXiv:2412.20531)."}, "notes": ["It's in PBEsol since we don't run r²SCAN's linear response on magnets."], "caution": "The crystal's structure or ground state is in some doubt; see the notes after the results.", "values": {"resistivity_300K_microohm_cm": null}, "structure": {"cell": {"a": 12.445}, "sites": [["Na", "8c", 0.25, 0.25, 0.25], ["Na", "24h", 0, 0.3472, 0.3472], ["Ba", "12e", 0.2262, 0, 0], ["N", "2a", 0, 0, 0]], "relaxed_in": "r²SCAN", "starting_structure": "a calculated one from the Materials Project"}, "ground_state": {"method": "r²SCAN", "program": "dft", "energy_above_hull_meV_per_atom": 12, "magnetic_order": "ferromagnetic"}, "notes_on_the_results": {"notes": ["No value is given. PBEsol loses its moments, so the response would be of another state than the ground state's. Either state may be the real one.", "The remaining notes are on the crystal's structure and ground state.", "DFT often gives a metal weak moments that the real one lacks, so this one's may not be real."]}, "run_times": {"this_property": ["PBEsol single point (23 atoms, 3×3×3 k-mesh, spin-polarised): 25 s on 4 vCPUs (Intel Xeon).", "PBEsol relaxation, 3 runs (23 atoms): from 21 s (5×5×5 k-mesh, 2 steps) to 24 s (5×5×5 k-mesh, spin-polarised, 2 steps) on 16 vCPUs, summing to 67 s.", "Together these used 20 vCPU-minutes."]}}